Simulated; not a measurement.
{"formula": "EuCrOsO6", "space_group": "P-31c", "property": "magnetic ground state among collinear orders", "method": {"name": "r²SCAN", "program": "dft", "known_error": "On oxides and halides that come out as metals without a U in our tests, it told rightly whether a magnet has a net moment or is an antiferromagnet in 25 of 44, and gave moments to 32 of 38 that have no magnetic order. Its competing phases and elements may have used any of our builds. Put on one zero, their energies agreed within 0.13 meV per atom in nine of ten, but about one magnetic run in fifty ended in another state."}, "notes": ["The moments are spins alone, and a site's is that within a sphere whose radius is about 0.4 of its atom's shortest bond. That holds only a third to three quarters of a 4d or 5d ion's spin.", "The values with spin–orbit coupling rest on a further run, with no atom moved and the spins started along c. All the others leave it out.", "The polarisation is averaged over about 0.1 eV.", "r²SCAN can make the volume of a compound of divalent Eu 5% too small. It also binds trivalent Eu too weakly, by about 0.6 eV for each Eu atom beyond its usual error, in our test against measurement.", "The magnetic orders were compared without spin–orbit coupling, which is strong on Os, and can change which is lowest.", "r²SCAN can give a metal moments that are too large, or that the real one lacks, and can choose the wrong order."], "caution": "Some of these results are doubtful; see the notes after them.", "structure": {"cell": {"a": 5.107, "c": 10.016}, "sites": [["Eu", "2b", 0, 0, 0], ["Cr", "2c", "1/3", "2/3", 0.25], ["Os", "2d", "2/3", "1/3", 0.25], ["O", "12i", 0.0034, 0.3745, 0.644]], "relaxed_in": "r²SCAN", "starting_structure": "a calculated one from the Open Quantum Materials Database"}, "values": {"magnetic_order": "ferromagnetic", "kind_of_order_is_decided_in_this_method": true, "net_moment_μB_per_formula_unit": 11.0, "magnetisation_T": 1.13, "site_moments_μB": {"Eu": 6.26, "Cr": 2.15, "Os": 1.01, "O": 0.05}, "spin_polarisation_at_fermi_level_percent": 100, "whole_band_gap_of_the_insulating_spin_eV": 2.71, "with_spin_orbit": {"sizes_of_spin_moments_μB": {"Eu": 6.22, "Cr": 2.15, "Os": 0.97}, "net_spin_moment_μB_per_formula_unit": 10.88}, "without_it_on_the_same_k_points": {"sizes_of_spin_moments_μB": {"Eu": 6.25, "Cr": 2.15, "Os": 1.02}, "net_spin_moment_μB_per_formula_unit": 11.0}, "list_of_orders": [{"order": "parallel spins", "energy_meV_per_magnetic_atom": 0}, {"order": "spins opposed in 2/3 of the Cr–Os pairs at 2.95 Å, none at 5.01 Å and none at 5.90 Å", "energy_meV_per_magnetic_atom": 16.8}, {"order": "spins opposed in 1/3 of the Cr–Os pairs at 2.95 Å, all at 5.01 Å and all at 5.90 Å", "energy_meV_per_magnetic_atom": 20}, {"order": "spins opposed in half of the Cr–Os pairs at 2.95 Å, half at 5.01 Å and half at 5.90 Å", "energy_meV_per_magnetic_atom": 23}, {"order": "Cr opposed to Eu (spins opposed in all of the Cr–Os pairs at 2.95 Å, all at 5.01 Å and all at 5.90 Å) (0.6 μB on Os)", "energy_meV_per_magnetic_atom": 45}, {"order": "Cr and Os opposed to Eu", "energy_meV_per_magnetic_atom": 86}]}, "ground_state": {"method": "r²SCAN", "program": "dft", "energy_above_hull_meV_per_atom": 29}, "notes_on_the_results": {"notes": ["By their coarse meshes of k-points, the list's energies can be several meV off.", "Its Eu has a moment of about 6 μB, which marks it as trivalent, or nearly so. The real trivalent ion has no moment in its ground state, since its orbital moment, which is left out here, cancels its spin. r²SCAN also puts its one empty majority-spin 4f level at or just above the Fermi level, which closes any real gap or makes it far too narrow.", "This is the lowest state found from 14 collinear starts. The list's distances and energies, per Eu or Cr or Os atom, are from rougher runs with fewer k-points, on the structure relaxed from parallel spins. With the two compared states relaxed and with the full k-points, the best other state lies 8.3 meV per Eu or Cr or Os atom higher. The list leaves out further states, from +24 up.", "The Os ions lie on a symmetry axis and, by a rough count from the net moment, may have their d level partly filled, and no run started from a Jahn–Teller distortion that alternates from ion to ion. So r²SCAN could have missed a gap that needs such a distortion, or an order of the orbitals or charges.", "It is a half-metal, with its gap in the minority spin. r²SCAN puts europium's filled 4f states too high, which often closes a gap, and then makes its magnetic order and spin polarisation unreliable. In that functional the crystal's electrons nearly fill whole bands, so the real one may well be a semiconductor."]}}